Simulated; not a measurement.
{"material": "Ga on Cd₂SeTe(001)", "family": "semiconductors under one contact", "design": {"semiconductor": "Cd2SeTe", "face": "(001)", "contact": "Ga"}, "name": "Ga on Cd₂SeTe(001)", "semiconductor": "Cd2SeTe", "semiconductor_face": "(001)", "contact": "Ga", "contact_structure": "α-gallium", "contact_space_group": "Cmce", "spin": "none, so any magnetic order is left out", "terminating_element": null, "segregated_element": null, "method": "Periodic cells of alternating semiconductor and contact, each with two interfaces and its own orientation of the contact, which takes the strain. The learned potential PET-MAD chose each cell's endings and arrangement. Our DFT code then relaxed all but the semiconductor's middle in r²SCAN (PAW, 480 eV). A barrier joins r²SCAN's Fermi level to the bulk's HSE06 band edges through the electrostatic potential in that middle, with spin–orbit coupling in the valence edge. It and the interface energy are means of the cell's two interfaces. The interface energy is against the bulk semiconductor and the strained contact, whose strain energy is the learned potential's, at the chemical potentials given, which are in the middle of any range that is left free, and against the pure element for any added atoms. That with no reservoir has each cell at the potentials that favour it least, of those that the two crystals allow with the difference between the two mixed elements held as given. A relaxation has settled once its forces are under 0.12 eV/Å and the next step promises under 0.03 eV, or once they are under 0.35 eV/Å and two steps have gained under 0.03 eV.", "check_against_measurements": {"summary": "The calculated electron barriers were compared with 84 published values, for cleanly laid metals and a few silicides on 16 semiconductors, and their difference between two semiconductors under one contact was 0.42 eV off (root mean square), or 0.38 eV without two partly finished cases. Diamond, SiC, GaN and ZnO were then set aside, as their barriers had been 0.6 to 1.2 eV off in separate checks of changing the contact, and on the other eleven it was 0.30 eV off, against 0.58 eV for predicting none, with barriers that were 0.16 eV too low on average, and nearly 0.4 eV on ZnS, ZnTe and CdTe. The difference between two contacts on one III–V crystal was worse than predicting none, and so was that between two nitrides or other such compounds on Si or Ge. On Ge, counting a later comparison, six of the seven contacts that were calculated under 0.35 eV measure 0.49 to 0.60. The ordered alloys, InAs, GaSb, AlSb, AlP, BP, BAs, BeTe, CdSe, the polar faces of CdS, compound contacts on any of these but Si and Ge, hole barriers, interface energies and the effect of changing the face are unchecked.", "properties": {"electron barrier": {"bar": "missed, with an error in a change of 0.42 eV, against a bar of 0.40 and 1.50 for predicting no change, once two partly finished cases are counted", "least_change_taken_as_resolved": "0.45 eV"}}, "failed": {"a barrier's change between two contacts on one III–V crystal": "an error in a change of 0.22 eV, against a bar of 0.40 and 0.17 for predicting no change", "a barrier's change between two nitrides or other such compounds on Si or Ge": "an error in a change of 0.36 eV, against a bar of 0.40 and 0.26 for predicting no change"}}, "notes": ["every interface is clean and at 0 K; the search lets the outer 3 to 4 Å of each crystal mix, which for a reactive metal can take up most or all of the contact, as that may be only 11 Å thick", "the search is short and can miss the lowest arrangement, and the barriers have no image lowering or band bending", "the k-mesh is shifted to leave out the zone's centre, so states at a band's very edge aren't sampled; a negative barrier means that the Fermi level lies in the band, and its size is rough", "VASP supplied the band edges' small steps from the k-mesh to the true extrema, and the spin–orbit shift", "the two mixed elements' chemical potentials differ as the energies of formation of CdSe and CdTe do, or as nearly as the contact allows", "Cd₂SeTe is an ordered crystal, which stands for the alloy with equal parts", "a parent compound's calculated gap is 0.2 to 0.4 eV too narrow, so this crystal's is probably narrower than the real alloy's"], "caution": "Some of these results are doubtful; see the notes after them.", "electron_barrier_eV": -0.09, "hole_barrier_eV": 1.18, "hse06_band_gap_eV": 1.1, "interface_energy_J_per_m2": 0.35, "interface_energy_with_no_reservoir_J_per_m2": 0.57, "values_are": "means over the cells", "cells_without_a_result": 0, "barrier_standard_error_eV": 0.1, "barrier_standard_error_is": "from the 0.14 eV by which such a contact's cells usually scatter", "chemical_potentials_against_the_elements_eV": {"Cd": -0.55, "Se": -0.95, "Te": -0.55, "Ga": 0.0}, "cells": [{"contact_face": "(110)", "contact_strains_percent": [2.1, -0.5], "area_angstrom2": 40.5, "formula": "Cd16Ga30Se8Te10", "electron_barrier_eV": -0.03, "hole_barrier_eV": 1.13, "interface_energy_J_per_m2": 0.28, "k_mesh": [4, 4, 1], "largest_force_eV_per_angstrom": 0.069, "relaxation_settled": true, "thickest_mixed_layer_angstrom": 0.0, "contact_atoms": 30, "contact_atoms_over_3.6_angstrom_from_the_semiconductors": 26, "structure_from_the_learned_potential": {"lattice_angstrom": [[4.5, 4.501, 0.0], [-4.5, 4.501, 0.0], [2.256, 0.298, 42.315]], "species": ["Ga", "Ga", "Ga", "Ga", "Ga", "Ga", "Ga", "Ga", "Te", "Te", "Cd", "Cd", "Se", "Se", "Cd", "Cd", "Te", "Te", "Cd", "Cd", "Se", "Se", "Cd", "Cd", "Te", "Te", "Cd", "Cd", "Se", "Se", "Cd", "Cd", "Te", "Te", "Cd", "Cd", "Se", "Se", "Cd", "Cd", "Te", "Te", "Ga", "Ga", "Ga", "Ga", "Ga", "Ga", "Ga", "Ga", "Ga", "Ga", "Ga", "Ga", "Ga", "Ga", "Ga", "Ga", "Ga", "Ga", "Ga", "Ga", "Ga", "Ga"], "cartesian_positions_angstrom": [[1.382, 7.216, -15.5], [1.382, 2.715, -15.5], [0.048, 4.973, -14.945], [0.048, 0.472, -14.945], [-2.101, 4.485, -13.739], [2.4, 4.485, -13.739], [2.157, 2.227, -12.644], [2.157, 6.728, -12.645], [-0.051, 6.75, -10.993], [-0.051, 2.249, -10.993], [0.004, 4.5, -9.275], [-4.496, 4.5, -9.275], [2.249, 4.5, -7.816], [-2.251, 4.5, -7.816], [-2.25, 6.751, -6.324], [2.25, 6.751, -6.324], [0.0, 6.751, -4.631], [0.0, 2.25, -4.631], [0.0, 0.0, -2.94], [0.0, 4.501, -2.94], [2.25, 4.501, -1.47], [-2.25, 4.501, -1.47], [-2.25, 6.751, 0.0], [2.25, 6.751, 0.0], [0.0, 6.751, 1.693], [0.0, 2.25, 1.693], [0.0, 0.0, 3.384], [0.0, 4.501, 3.384], [2.25, 4.501, 4.854], [-2.25, 4.501, 4.854], [-2.25, 6.751, 6.324], [2.25, 6.751, 6.324], [-0.001, 6.743, 8.027], [-0.001, 2.242, 8.027], [-4.505, 4.492, 9.706], [-0.004, 4.492, 9.706], [2.247, 4.492, 11.2], [-2.254, 4.492, 11.199], [-2.234, 6.748, 12.653], [-2.235, 2.248, 12.652], [0.01, 2.189, 14.378], [0.011, 6.69, 14.378], [-0.04, 8.895, 16.084], [-0.04, 4.395, 16.084], [2.265, 4.735, 17.146], [-2.235, 4.735, 17.146], [1.262, 2.453, 17.965], [1.262, 6.954, 17.964], [-0.902, 6.253, 19.046], [-0.902, 1.753, 19.046], [-2.165, 4.009, 19.819], [2.335, 4.009, 19.819], [-4.305, 4.71, 20.939], [0.195, 4.71, 20.939], [-1.029, 6.955, 21.752], [-1.029, 2.454, 21.752], [1.34, 1.77, 22.878], [1.34, 6.27, 22.878], [0.063, 8.516, 23.631], [0.063, 4.015, 23.631], [2.407, 4.682, 24.726], [-2.093, 4.682, 24.726], [1.27, 2.471, 25.596], [1.27, 6.972, 25.596]]}, "structure_relaxed_in_r2scan": {"lattice_angstrom": [[4.5, 4.501, 0.0], [-4.5, 4.501, 0.0], [2.199, 0.252, 42.36]], "species": ["Ga", "Ga", "Ga", "Ga", "Ga", "Ga", "Ga", "Ga", "Te", "Te", "Cd", "Cd", "Se", "Se", "Cd", "Cd", "Te", "Te", "Cd", "Cd", "Se", "Se", "Cd", "Cd", "Te", "Te", "Cd", "Cd", "Se", "Se", "Cd", "Cd", "Te", "Te", "Cd", "Cd", "Se", "Se", "Cd", "Cd", "Te", "Te", "Ga", "Ga", "Ga", "Ga", "Ga", "Ga", "Ga", "Ga", "Ga", "Ga", "Ga", "Ga", "Ga", "Ga", "Ga", "Ga", "Ga", "Ga", "Ga", "Ga", "Ga", "Ga"], "cartesian_positions_angstrom": [[1.456, 7.197, -15.42], [1.456, 2.696, -15.42], [0.032, 4.956, -14.964], [0.032, 0.455, -14.964], [-2.104, 4.507, -13.748], [2.396, 4.507, -13.748], [2.143, 2.24, -12.604], [2.143, 6.741, -12.604], [-0.069, 6.751, -10.993], [-0.069, 2.251, -10.993], [0.002, 4.502, -9.268], [-4.498, 4.502, -9.268], [2.248, 4.501, -7.798], [-2.252, 4.501, -7.798], [-2.25, 6.751, -6.324], [2.25, 6.751, -6.324], [0.0, 6.751, -4.631], [0.0, 2.25, -4.631], [0.0, 0.0, -2.94], [0.0, 4.501, -2.94], [2.25, 4.501, -1.47], [-2.25, 4.501, -1.47], [-2.25, 6.751, 0.0], [2.25, 6.751, 0.0], [0.0, 6.751, 1.693], [0.0, 2.25, 1.693], [0.0, 0.0, 3.384], [0.0, 4.501, 3.384], [2.25, 4.501, 4.854], [-2.25, 4.501, 4.854], [-2.25, 6.751, 6.324], [2.25, 6.751, 6.324], [0.0, 6.754, 8.017], [0.0, 2.253, 8.017], [-4.499, 4.503, 9.713], [0.001, 4.503, 9.713], [2.253, 4.516, 11.178], [-2.248, 4.516, 11.178], [-2.235, 6.769, 12.647], [-2.235, 2.268, 12.647], [0.016, 2.254, 14.361], [0.016, 6.755, 14.361], [-0.032, 8.981, 16.014], [-0.032, 4.48, 16.014], [2.273, 4.694, 17.124], [-2.227, 4.694, 17.124], [1.277, 2.399, 17.95], [1.277, 6.9, 17.95], [-0.886, 6.229, 19.068], [-0.886, 1.728, 19.068], [-2.202, 3.978, 19.792], [2.298, 3.978, 19.792], [-4.279, 4.731, 20.961], [0.221, 4.731, 20.961], [-1.051, 6.968, 21.712], [-1.051, 2.468, 21.712], [1.371, 1.723, 22.943], [1.371, 6.224, 22.943], [0.035, 8.455, 23.608], [0.035, 3.955, 23.608], [2.434, 4.67, 24.758], [-2.066, 4.67, 24.758], [1.268, 2.472, 25.634], [1.268, 6.973, 25.634]]}}, {"contact_face": "(010)", "contact_strains_percent": [0.7, -0.5], "area_angstrom2": 40.5, "formula": "Cd16Ga28Se8Te10", "electron_barrier_eV": -0.14, "hole_barrier_eV": 1.24, "interface_energy_J_per_m2": 0.43, "k_mesh": [4, 4, 1], "largest_force_eV_per_angstrom": 0.051, "relaxation_settled": true, "thickest_mixed_layer_angstrom": 0.0, "contact_atoms": 28, "contact_atoms_over_3.6_angstrom_from_the_semiconductors": 20, "structure_from_the_learned_potential": {"lattice_angstrom": [[4.5, 4.501, 0.0], [-4.5, 4.501, 0.0], [2.346, -2.04, 41.414]], "species": ["Ga", "Ga", "Ga", "Ga", "Ga", "Ga", "Te", "Te", "Cd", "Cd", "Se", "Se", "Cd", "Cd", "Te", "Te", "Cd", "Cd", "Se", "Se", "Cd", "Cd", "Te", "Te", "Cd", "Cd", "Se", "Se", "Cd", "Cd", "Te", "Te", "Cd", "Cd", "Se", "Se", "Cd", "Cd", "Te", "Te", "Ga", "Ga", "Ga", "Ga", "Ga", "Ga", "Ga", "Ga", "Ga", "Ga", "Ga", "Ga", "Ga", "Ga", "Ga", "Ga", "Ga", "Ga", "Ga", "Ga", "Ga", "Ga"], "cartesian_positions_angstrom": [[0.011, 5.252, -14.621], [0.011, 0.751, -14.621], [2.265, 4.476, -13.724], [-2.235, 4.476, -13.724], [2.242, 2.265, -12.68], [2.242, 6.766, -12.679], [-0.006, 2.245, -10.995], [-0.006, 6.745, -10.995], [-0.003, 4.494, -9.275], [-0.003, 8.995, -9.275], [2.248, 4.5, -7.816], [-2.253, 4.5, -7.816], [-2.25, 6.751, -6.324], [2.25, 6.751, -6.324], [0.0, 6.751, -4.631], [0.0, 2.25, -4.631], [0.0, 0.0, -2.94], [0.0, 4.501, -2.94], [2.25, 4.501, -1.47], [-2.25, 4.501, -1.47], [-2.25, 6.751, 0.0], [2.25, 6.751, 0.0], [0.0, 6.751, 1.693], [0.0, 2.25, 1.693], [0.0, 0.0, 3.384], [0.0, 4.501, 3.384], [2.25, 4.501, 4.854], [-2.25, 4.501, 4.854], [-2.25, 6.751, 6.324], [2.25, 6.751, 6.324], [-0.001, 6.748, 8.021], [-0.001, 2.248, 8.021], [-4.504, 4.496, 9.701], [-0.004, 4.496, 9.701], [-2.254, 4.495, 11.193], [2.246, 4.495, 11.192], [-2.247, 2.246, 12.653], [-2.247, 6.747, 12.653], [0.004, 2.237, 14.375], [0.004, 6.737, 14.376], [0.007, 8.989, 16.049], [0.007, 4.488, 16.05], [-2.212, 4.466, 17.075], [2.289, 4.466, 17.074], [1.586, 6.687, 18.033], [1.587, 2.187, 18.035], [2.321, 4.36, 19.706], [-2.179, 4.358, 19.706], [-0.106, 7.228, 19.792], [-0.103, 2.729, 19.794], [0.135, 4.948, 21.237], [0.134, 0.445, 21.236], [-2.211, 6.53, 21.242], [2.289, 6.532, 21.242], [0.03, 4.348, 23.662], [0.03, 8.849, 23.661], [2.286, 2.863, 23.613], [-2.214, 2.863, 23.613], [-2.211, 5.126, 25.144], [2.29, 5.126, 25.144], [0.045, 2.102, 25.11], [0.045, 6.603, 25.11]]}, "structure_relaxed_in_r2scan": {"lattice_angstrom": [[4.5, 4.501, 0.0], [-4.5, 4.501, 0.0], [2.346, -2.151, 41.394]], "species": ["Ga", "Ga", "Ga", "Ga", "Ga", "Ga", "Te", "Te", "Cd", "Cd", "Se", "Se", "Cd", "Cd", "Te", "Te", "Cd", "Cd", "Se", "Se", "Cd", "Cd", "Te", "Te", "Cd", "Cd", "Se", "Se", "Cd", "Cd", "Te", "Te", "Cd", "Cd", "Se", "Se", "Cd", "Cd", "Te", "Te", "Ga", "Ga", "Ga", "Ga", "Ga", "Ga", "Ga", "Ga", "Ga", "Ga", "Ga", "Ga", "Ga", "Ga", "Ga", "Ga", "Ga", "Ga", "Ga", "Ga", "Ga", "Ga"], "cartesian_positions_angstrom": [[-0.043, 5.428, -14.342], [-0.043, 0.927, -14.342], [2.197, 4.452, -13.764], [-2.303, 4.452, -13.764], [2.261, 2.262, -12.666], [2.261, 6.762, -12.666], [0.005, 2.211, -10.987], [0.005, 6.712, -10.987], [-0.004, 4.467, -9.274], [-0.004, 8.968, -9.274], [2.248, 4.494, -7.798], [-2.252, 4.494, -7.798], [-2.25, 6.751, -6.324], [2.25, 6.751, -6.324], [0.0, 6.751, -4.631], [0.0, 2.25, -4.631], [0.0, 0.0, -2.94], [0.0, 4.501, -2.94], [2.25, 4.501, -1.47], [-2.25, 4.501, -1.47], [-2.25, 6.751, 0.0], [2.25, 6.751, 0.0], [0.0, 6.751, 1.693], [0.0, 2.25, 1.693], [0.0, 0.0, 3.384], [0.0, 4.501, 3.384], [2.25, 4.501, 4.854], [-2.25, 4.501, 4.854], [-2.25, 6.751, 6.324], [2.25, 6.751, 6.324], [0.003, 6.754, 8.021], [0.003, 2.254, 8.021], [-4.482, 4.504, 9.717], [0.019, 4.504, 9.717], [-2.23, 4.512, 11.189], [2.27, 4.512, 11.189], [-2.226, 2.264, 12.664], [-2.226, 6.765, 12.664], [0.031, 2.248, 14.377], [0.031, 6.748, 14.377], [0.024, 8.979, 16.08], [0.024, 4.478, 16.08], [-2.151, 4.655, 17.197], [2.35, 4.655, 17.197], [1.355, 6.875, 17.695], [1.355, 2.374, 17.695], [2.323, 4.333, 19.709], [-2.177, 4.332, 19.709], [-0.099, 7.113, 19.739], [-0.098, 2.613, 19.739], [0.061, 4.893, 21.225], [0.061, 0.392, 21.225], [-2.268, 6.551, 21.231], [2.232, 6.552, 21.231], [0.058, 4.346, 23.654], [0.058, 8.847, 23.654], [2.314, 2.785, 23.617], [-2.186, 2.785, 23.617], [-2.187, 5.032, 25.193], [2.314, 5.032, 25.193], [0.074, 2.079, 25.106], [0.074, 6.58, 25.105]]}}], "notes_on_the_results": {"notes": ["in cells 1 and 2 the two interfaces together are rich in the semiconductor's anions, as the search could choose among a face's endings and add atoms; a real contact with fewer to draw on could have another barrier", "at electron barriers under 0.14 eV the Fermi level is inside r²SCAN's own conduction band, whose electrons may hold the barrier up", "the search could add or remove atoms at the chemical potentials given, as if from a reservoir, and the interface energy includes what that gained; had the two crystals been their only source, with pure elements left over or the alloy's proportions shifted, the same cells would give 0.57 J/m², or less if those elements reacted in turn", "along (001) this ordered alloy is a stack of pure planes, and the search tried only three of each face's four endings, so which parent compound's layer meets the contact, and a surplus of up to a plane, may come from that limit or from only a slight preference"]}, "run_times": ["structure search with the learned potential PET-MAD, 2 runs (62 to 64 atoms): 374 to 390 s each on 16 vCPUs (AMD EPYC).", "r²SCAN relaxation in our DFT code, 2 runs (62 to 64 atoms): 64 to 97 s each on 16 vCPUs (Intel Xeon).", "r²SCAN single point in our DFT code (64 atoms): 268 s on 16 vCPUs (Intel Xeon).", "r²SCAN single point in our DFT code (62 atoms): 120 s on 16 vCPUs (Intel Xeon)."]}